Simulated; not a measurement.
{"formula": "Sr2Cr2F10·H2O", "space_group": "Cmce", "property": "relaxed structure and formation energy", "method": {"name": "r²SCAN+U (U = 1 eV on Cr)", "program": "dft", "known_error": "On oxides and halides with a U in our tests, it missed measured formation enthalpies by 0.03 eV per atom and volumes by 1% on average. Its competing phases and elements may have used any of our builds. Put on one zero, their energies agreed within 0.13 meV per atom in nine of ten, but about one magnetic run in fifty ended in another state."}, "notes": ["The hull is built from a list of measured and predicted phases of these elements, in the same method. Most of those were relaxed by a learned potential and then loosely by DFT, which in a few left the potential's cell as it was.", "The energies of the metals with a U, and of O₂, F₂ and Cl₂, each have a shift that is fitted to measured formation enthalpies.", "In our tests on fluorides of Cr and Co, the method favoured the metal's higher valence by about 0.2 eV per metal atom, which bears on the energy above the hull.", "A label such as Sr1 counts that element's sites, in the structure's order.", "Our list of phases has no other structure of this formula, so none was compared.", "In our tests on five chlorides and bromides, the gap in r²SCAN with a U was up to 1.5 eV too narrow. We have tested no fluoride, whose gap may be several eV too narrow.", "r²SCAN+U can choose the wrong magnetic order, or give one to a crystal that really has none."], "caution": "Some of these results are doubtful; see the notes after them.", "structure": {"cell": {"a": 7.776, "b": 19.723, "c": 10.746}, "sites": [["Sr", "8e", 0.25, 0.2188, 0.25], ["Sr", "8f", 0, 0.1183, 0.5469], ["Cr", "8e", 0.25, 0.0343, 0.25], ["Cr", "8f", 0, 0.1841, 0.9338], ["O", "8f", 0, 0.085, 0.9546], ["H", "16g", 0.103, 0.0615, 0.9235], ["F", "8f", 0, 0.0308, 0.2128], ["F", "8f", 0, 0.1797, 0.7554], ["F", "8f", 0, 0.1988, 0.1105], ["F", "8f", 0, 0.2191, 0.3998], ["F", "16g", 0.202, 0.1046, 0.3653], ["F", "16g", 0.2104, 0.0339, 0.6271], ["F", "16g", 0.2423, 0.1885, 0.9225]], "relaxed_in": "r²SCAN+U (U = 1 eV on Cr)", "before_relaxation": {"source": "a measured one from the Crystallography Open Database", "space_group": "Cmce", "cell": {"a": 7.773, "b": 19.795, "c": 10.723}, "sites": [["Sr", "8e", 0.25, 0.2178, 0.25], ["Sr", "8f", 0, 0.1183, 0.5472], ["Cr", "8e", 0.25, 0.0334, 0.25], ["Cr", "8f", 0, 0.1841, 0.9308], ["O", "8f", 0, 0.0849, 0.9543], ["H", "16g", 0.098, 0.0527, 0.917], ["F", "8f", 0, 0.0351, 0.2063], ["F", "8f", 0, 0.18, 0.7555], ["F", "8f", 0, 0.1965, 0.1043], ["F", "8f", 0, 0.2192, 0.4017], ["F", "16g", 0.2066, 0.1026, 0.3639], ["F", "16g", 0.2084, 0.0343, 0.6282], ["F", "16g", 0.2412, 0.1892, 0.9244]]}}, "values": {"formation_energy_eV_per_atom": -3.164, "energy_above_hull_meV_per_atom": 0, "band_gap_eV": 3.44, "gap_is_direct": true, "least_direct_gap_eV": 3.44, "density_g_per_cm3": 3.93, "volume_Å3_per_atom": 12.12, "magnetic_order": "antiferromagnetic", "kind_of_order_is_decided_in_this_method": false, "net_moment_μB_per_formula_unit": 0.0, "dimensions_of_bonding": 3, "is_polar": false, "nearest_neighbours_Å": {"O–H": 0.98, "H–F": 1.64, "Cr–F": 1.89, "Sr–F": 2.46}, "neighbours": {"Sr1": "10 F at 2.49 to 2.79 Å", "Sr2": "8 F at 2.46 to 2.55 Å", "Cr1": "6 F (2 at 1.90, 2 at 1.91 and 2 at 1.99 Å) [CrF₆ octahedron, angles 86 to 95°]", "Cr2": "5 F (2 at 1.89, 2 at 1.92 and 1 at 1.94 Å) and 1 O at 1.97 Å [CrF₅O octahedron, angles 82 to 94°]", "O": "2 H at 0.98 Å (109° apart) and 1 Cr at 1.97 Å", "H": "1 O at 0.98 Å, facing 1 F at 1.64 Å (O–H···F 171°)", "F1": "2 Cr at 1.99 Å (156° apart)", "F2 and F4": "1 Cr at 1.92 to 1.94 Å and 3 Sr at 2.52 to 2.79 Å", "F3, F5 and F7": "1 Cr at 1.89 to 1.92 Å and 2 Sr at 2.46 to 2.60 Å", "F6": "1 H at 1.64 Å (bonded to another atom), 1 Cr at 1.91 Å and 1 Sr at 2.49 Å"}, "shortest_distances_of_other_pairs_Å": {"Sr–Cr": 3.37, "Sr–Sr": 3.89, "Cr–Cr": 3.89}, "lowest_mixture_of_other_formulas": [{"formula": "SrCrF5", "space_group": "P2_12_12_1", "share_of_atoms": 0.618, "formation_energy_eV_per_atom": -3.578, "structure_is_by_analogy": true}, {"formula": "CrF3·2H2O", "space_group": "P2_1/c", "share_of_atoms": 0.294, "formation_energy_eV_per_atom": -1.901, "structure_is_by_analogy": true}, {"formula": "SrF2", "space_group": "Fm-3m", "share_of_atoms": 0.088, "formation_energy_eV_per_atom": -4.254, "structure_is_from": "the Materials Project"}], "energy_above_that_mixture_meV_per_atom": -19}, "measured": ["Measured at 295 K: a = 7.773 Å, b = 19.795 Å and c = 10.723 Å (Personal communication to COD, 2016; COD 3500053). The relaxed volume is 0.1% smaller. In the measured cell, the relaxed fractional coordinates put every atom but H within 0.11 Å of its measured place, and every H within 0.20 Å. A measured place of H is often rough, above all where it was found with X-rays, which hardly see H and put it too near the atom that it is bonded to.", "Measured: volume 12.13 Å³/atom (295 K, diffraction)."], "notes_on_the_results": {"notes": ["DFT reaches this structure both by itself and after a learned potential has taken the relaxation's first steps. No distortion of lower symmetry was looked for, except any that an order of spins or orbitals brings, so the crystal may be unstable against one.", "Through its 10 F, Sr1 shares faces with 2 Sr and 2 Cr, edges with 4 Sr and 1 Cr, and corners with 2 Cr. Through its 8 F, Sr2 shares edges with 4 Sr, and corners with 8 Cr. Through its 6 F, Cr1 shares an edge with 1 Sr, and corners with 4 Sr and 2 Cr (Cr–F–Cr 156°). Through its 1 O and 5 F, Cr2 shares faces with 2 Sr, and corners with 6 Sr.", "The formation energy is relative to fcc Sr (ferromagnetic in r²SCAN, unlike the real metal; the moments lower that metal by about 8 meV per Sr atom), Cr's fitted energy, O₂'s fitted energy, H₂ molecules and F₂'s fitted energy.", "The relaxed crystal is itself among the listed phases, and the Materials Project or the COD lists a sample in its space group.", "The magnetic order is undecided, since the lowest states are too close to rank with confidence.", "The gap depends on the order: in r²SCAN+U and on the same k-points, another state, with a net moment of 3.0 μB per formula unit, has a gap that is 0.08 eV narrower.", "Occupations of the d shells' natural orbitals, out of 1 for each spin, with U = 1 eV on Cr: Cr1, majority 0.97 × 3, 0.25, 0.22 and minority 0.20, 0.18, 0.09, 0.08 × 2; Cr2, majority 0.98 × 2, 0.97, 0.25, 0.24 and minority 0.21, 0.20, 0.09 × 2, 0.08.", "The band gap is direct, at the zone-boundary point k = (0, 1, 0). Here k is in the reciprocal axes of the conventional cell."]}, "run_times": {"relaxation_and_ground_state": ["The learned potential PET-OMat, first guess at the structure, which DFT may not use (68 atoms): 15 s on 4 vCPUs (Intel Xeon).", "r²SCAN+U single point (68 atoms, 3×3×3 k-mesh, spin-polarised): 4 s on one H100 GPU.", "r²SCAN+U single point, 3 runs (68 atoms, spin-polarised): from 41 s (3×3×3 k-mesh) to 1.9 min (48 k-points) on 16 vCPUs (AMD EPYC), summing to 3.9 min.", "r²SCAN+U single point, 2 runs (68 atoms, 48 k-points, spin-polarised): 2.2 to 11 min each on 4 vCPUs (Intel Xeon).", "r²SCAN+U relaxation (68 atoms, 3×3×3 k-mesh, spin-polarised, 8 steps): 72 s on 16 vCPUs (AMD EPYC).", "r²SCAN+U relaxation (68 atoms, 10 k-points, spin-polarised, 8 steps): 2.6 min on 4 vCPUs (Intel Xeon Platinum 8488C).", "r²SCAN+U single point, 44 runs (light settings): from 19 s (68 atoms, 3×3×3 k-mesh) to 2.5 min (136 atoms, 12 k-points, spin-polarised) on 16 vCPUs, summing to 55 min.", "r²SCAN+U single point with band energies (68 atoms, 48 k-points, bands at 50 k-points, spin-polarised): 9 s on one H100 GPU.", "r²SCAN+U single point with band energies (68 atoms, 48 k-points, bands at 14 k-points, spin-polarised): 2.3 min on 16 vCPUs (AMD EPYC).", "Together these used 18 vCPU-hours and 13 s of an H100."]}}